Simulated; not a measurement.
{"formula": "Li2CoMn(PO4)2", "space_group": "P2_1/m", "property": "electric field gradients and quadrupole couplings", "method": {"name": "r²SCAN+U (U = 2.3 eV on Co and 1.7 eV on Mn)", "program": "dft", "known_error": "In our tests on 74 crystals, none a known magnet or with a U, 83 quadrupole couplings lay typically 10% from the measured ones, but small ones can be far off, and in four salts with nearly degenerate d orbitals Fe's Mössbauer splittings were mostly 1.6 to 3 times too large."}, "notes": ["The gradients are for atoms at rest. Vzz is the tensor's principal value of largest size. A coupling is the size of eQVzz/h, for the isotope's tabulated quadrupole moment Q (Stone, IAEA, INDC(NDS)-0833, 2021). A site's number counts its element's sites in the structure's order.", "The gradients are those of the magnetic state, whose order, uneven filling of the orbitals or slight distortion can give a site a gradient or an asymmetry that the structure's symmetry forbids. Where it makes a site's atoms differ, the largest is given. An NQR line leaves out the hyperfine field of that order, which would split it.", "The remaining notes are on the crystal's structure and ground state.", "In our tests on oxides, the gap in r²SCAN with a U missed measured ones by 0.5 eV on average, and was about as often too wide as too narrow.", "r²SCAN+U can choose the wrong magnetic order, or give one to a crystal that really has none."], "caution": "Some of these results are doubtful; see the notes after them.", "structure": {"cell": {"a": 4.705, "b": 6.018, "c": 10.335, "beta": 90.03}, "sites": [["Li", "2a", 0, 0, 0], ["Li", "2d", 0.5, 0, 0.5], ["Co", "2e", 0.032, 0.25, 0.2787], ["Mn", "2e", 0.4787, 0.25, 0.7775], ["P", "2e", 0.5927, 0.25, 0.0954], ["P", "2e", 0.9199, 0.25, 0.5876], ["O", "2e", 0.2434, 0.25, 0.5909], ["O", "2e", 0.2684, 0.25, 0.1007], ["O", "2e", 0.7108, 0.25, 0.9563], ["O", "2e", 0.7938, 0.25, 0.4501], ["O", "4f", 0.2123, 0.5461, 0.3409], ["O", "4f", 0.271, 0.547, 0.8351]], "relaxed_in": "r²SCAN+U (U = 2.3 eV on Co and 1.7 eV on Mn)", "starting_structure": "a calculated one from the Materials Project"}, "values": {"sites": {"Li1": {"Vzz_1e21_V_per_m2": -0.081, "asymmetry": 0.16, "isotope": "7Li", "quadrupole_coupling_size_MHz": 0.079, "highest_NQR_line_MHz": 0.04}, "Li2": {"Vzz_1e21_V_per_m2": -0.066, "asymmetry": 0.79, "isotope": "7Li", "quadrupole_coupling_size_MHz": 0.064, "highest_NQR_line_MHz": 0.035}, "Co": {"Vzz_1e21_V_per_m2": 8.93, "asymmetry": 0.83, "Vzz_axis": "at 61° to its shortest bond (to O)", "isotope": "59Co", "quadrupole_coupling_size_MHz": 90.7, "highest_NQR_line_MHz": 18.0}, "Mn": {"Vzz_1e21_V_per_m2": 3.2, "asymmetry": 0.37, "isotope": "55Mn", "quadrupole_coupling_size_MHz": 25.5, "highest_NQR_line_MHz": 7.47}, "P1": {"Vzz_1e21_V_per_m2": -1.47, "asymmetry": 0.42}, "P2": {"Vzz_1e21_V_per_m2": -1.72, "asymmetry": 0.56}, "O1": {"Vzz_1e21_V_per_m2": 8.48, "asymmetry": 0.29, "isotope": "17O", "quadrupole_coupling_size_MHz": 5.25, "highest_NQR_line_MHz": 1.55}, "O2": {"Vzz_1e21_V_per_m2": 8.52, "asymmetry": 0.4, "isotope": "17O", "quadrupole_coupling_size_MHz": 5.27, "highest_NQR_line_MHz": 1.54}, "O3": {"Vzz_1e21_V_per_m2": 8.47, "asymmetry": 0.28, "isotope": "17O", "quadrupole_coupling_size_MHz": 5.24, "highest_NQR_line_MHz": 1.55}, "O4": {"Vzz_1e21_V_per_m2": 8.68, "asymmetry": 0.42, "isotope": "17O", "quadrupole_coupling_size_MHz": 5.37, "highest_NQR_line_MHz": 1.56}, "O5": {"Vzz_1e21_V_per_m2": 8.64, "asymmetry": 0.38, "isotope": "17O", "quadrupole_coupling_size_MHz": 5.35, "highest_NQR_line_MHz": 1.56}, "O6": {"Vzz_1e21_V_per_m2": 7.88, "asymmetry": 0.42, "isotope": "17O", "quadrupole_coupling_size_MHz": 4.88, "highest_NQR_line_MHz": 1.42}}}, "ground_state": {"method": "r²SCAN+U", "program": "dft", "energy_above_hull_meV_per_atom": 2, "magnetic_order": "antiferromagnetic"}, "notes_on_the_results": {"notes": ["By Löwdin's projections, Co's d orbitals hold 7.21 electrons, and dxy + dx²−y² − (dxz + dyz)/2 − dz² is +0.21, with z along the axis of Vzz. These counts move charge from anions to cations, so they compare only between sites with like neighbours, and to about 0.03 electron. A positive imbalance makes Vzz more positive, but uneven p orbitals, which aren't counted, often outweigh it.", "Where the asymmetry is near 1, Vzz's sign and axis say little.", "The remaining notes are on the crystal's structure and ground state.", "The electrons with a U may settle in several states, and this is the lowest that a search found in this cell."]}, "run_times": {"this_property": ["r²SCAN+U single point with electric field gradients (28 atoms, 120 k-points, spin-polarised): 79 s on 16 vCPUs (Intel Xeon).", "r²SCAN+U single point (28 atoms, 120 k-points, spin-polarised): 2.1 min on 16 vCPUs (Intel Xeon).", "Together these used 54 vCPU-minutes."]}}